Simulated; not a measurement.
{"formula": "KGdGeS4", "space_group": "P2_1", "property": "lattice thermal conductivity", "of": {"temperature_K": 600}, "method": {"name": "the phonons' Boltzmann equation with three-phonon, four-phonon and isotope scattering but none by spins, and wave-like tunnelling between branches, on forces from r²SCAN+rVV10", "program": "The DFT code, phono3py 4.13 and FourPhonon 1.3, with our own scripts for the force constants", "known_error": "In our test of r²SCAN near 300 K on 7 crystals with such strongly damped phonons, it was typically a factor of 1.4 from the measured value, and mostly too low. None of those was a metal or a magnet, or held hydrogen."}, "notes": ["The crystal is taken as perfectly ordered, and any mixing of its elements on one kind of site, as in a solid solution, would usually lower the conductivity, and greatly if their masses differ widely.", "The conductivity is a mean over directions, for the perfect lattice as it is at 0 K, whether or not that survives to this temperature.", "The force constants were fitted to the forces in 142 randomly displaced supercells, with Born charges found by perturbation theory with PBEsol, on the crystal as relaxed in that.", "The forces are those of the antiferromagnetic state that was calculated, at 0 K. Heat that the spins carry is left out, and so is their scattering of phonons. That scattering would lower the lattice's part, above all where the spins are disordered. In our test at 300 K, MnF₂, MnO and MnTe, and NiO and Fe₂O₃ with a U, came out at 0.7 to 1.4 times their measured conductivities, but Cr₂O₃ at 3.4 times.", "The strongest bonds set the cubic forces' share, which says little of a loosely held atom.", "The carriers' medians are weighted by the heat that each mode carries, and that of the free path needn't be the product of the other two. These medians follow whichever modes still carry the heat, so more scattering can raise them.", "The carriers' speed along a direction is only its part that way, and the figures that name no direction are of the mean.", "Branches are counted from the lowest at each wavevector.", "The phonons' mesh has 567 wavevectors, and a listed mode's share of the heat is that of all its equivalent wavevectors together. The modes nearest Γ also stand for the longer waves that the mesh misses, so their shares, and those of the lowest frequencies, depend on the mesh. The four-phonon rates are sampled at random, so the lifetime and share of a mode that is scattered mostly that way can be far off.", "Tunnelling between branches is in the conductivity, and is left out of the shares of the heat and of the medians.", "The heat capacity and the diffusivity too are the vibrations' alone.", "Wavevectors q are in the reciprocal axes of the conventional cell.", "The remaining notes are on the crystal's structure and ground state.", "The gap in r²SCAN+rVV10 is typically 20 to 30% too narrow, by our tests.", "r²SCAN+rVV10 can choose the wrong magnetic order, or give one to a crystal that really has none."], "caution": "Some of these results are doubtful; see the notes after them.", "values": {"conductivity_W_per_m_K": 0.62, "conductivity_by_axis_W_per_m_K": {"a": 0.84, "b": 0.67, "c": 0.4}, "principal_conductivities_W_per_m_K": [0.34, 0.67, 0.84], "isotopically_pure_conductivity_W_per_m_K": 0.62, "conductivity_in_100_nm_grains_W_per_m_K": 0.55, "conductivity_by_axis_within_one_100_nm_grain_W_per_m_K": {"a": 0.73, "b": 0.61, "c": 0.36}, "frequency_below_which_heat_is_carried_in_100_nm_grains_cm-1": {"50%": 35, "90%": 129}, "percent_of_heat_by_the_lowest_three_branches_in_100_nm_grains": 80, "lattice_thermal_diffusivity_mm2_per_s": 0.38, "isochoric_heat_capacity_MJ_per_m3_K": 1.61, "heat_carriers": {"median_free_path_nm": 8.1, "median_speed_km_per_s": 2.1, "median_lifetime_ps": 3.6, "percent_of_heat_capacity_that_carries_half_the_heat": 0.65}, "heat_carriers_along_the_best_direction": {"median_speed_km_per_s": 1.8, "median_lifetime_ps": 3.6, "percent_of_heat_capacity_that_carries_half_the_heat": 0.32}, "heat_carriers_along_the_worst_direction": {"median_speed_km_per_s": 1.1, "median_lifetime_ps": 5.9, "percent_of_heat_capacity_that_carries_half_the_heat": 0.2}, "frequency_below_which_heat_is_carried_cm-1": {"50%": 32, "90%": 100}, "percent_of_heat_by_frequency_cm-1": {"0 to 25": 35, "25 to 50": 40, "50 to 75": 12, "75 to 100": 3, "100 to 125": 1, "125 to 150": 1, "150 to 175": 2, "175 to 200": 1, "200 to 225": 0, "over 225": 5}, "percent_of_heat_by_branch": {"1": 25, "2": 29, "3": 30, "4": 3, "5": 1, "6": 1, "7 to 42": 13}, "modes_that_carry_the_most_heat": [{"branch": 3, "at": "q = (1/9, 0, 0)", "equivalent_wavevectors": 2, "frequency_cm-1": 25, "speed_km_per_s": 4.4, "lifetime_ps": 19, "percent_of_heat": 6.3}, {"branch": 3, "at": "q = (1/9, 1/9, 0)", "equivalent_wavevectors": 4, "frequency_cm-1": 31, "speed_km_per_s": 3.8, "lifetime_ps": 5.6, "percent_of_heat": 2.4}, {"branch": 2, "at": "q = (1/9, 1/9, 0)", "equivalent_wavevectors": 4, "frequency_cm-1": 22, "speed_km_per_s": 2.6, "lifetime_ps": 12, "percent_of_heat": 2.4}, {"branch": 3, "at": "q = (0, 1/9, 0)", "equivalent_wavevectors": 2, "frequency_cm-1": 24, "speed_km_per_s": 4.0, "lifetime_ps": 8.3, "percent_of_heat": 2.3}, {"branch": 2, "at": "q = (0, 1/9, 0)", "equivalent_wavevectors": 2, "frequency_cm-1": 12, "speed_km_per_s": 2.1, "lifetime_ps": 21, "percent_of_heat": 1.6}, {"branch": 3, "at": "q = (1/9, 1/9, −1/7)", "equivalent_wavevectors": 4, "frequency_cm-1": 35, "speed_km_per_s": 3.8, "lifetime_ps": 3.6, "percent_of_heat": 1.5}, {"branch": 3, "at": "q = (0, 1/9, 1/7)", "equivalent_wavevectors": 4, "frequency_cm-1": 27, "speed_km_per_s": 3.4, "lifetime_ps": 4.5, "percent_of_heat": 1.5}, {"branch": 2, "at": "q = (1/9, 1/9, −1/7)", "equivalent_wavevectors": 4, "frequency_cm-1": 24, "speed_km_per_s": 2.6, "lifetime_ps": 7.0, "percent_of_heat": 1.5}], "heat_capacity_weighted_anharmonic_linewidth_percent_of_frequency": 7.1, "cubic_forces_at_classical_thermal_displacements_percent_of_harmonic": 26, "four_phonon_percent_of_heat_carrying_phonons_scattering": 19, "tunnelling_percent_of_conductivity": 29}, "structure": {"cell": {"a": 6.497, "b": 6.655, "c": 8.528, "beta": 107.82}, "sites": [["K", "2a", 0.2378, 0, 0.437], ["Gd", "2a", 0.2701, 0.0151, 0.9472], ["Ge", "2a", 0.2788, 0.4811, 0.1794], ["S", "2a", 0.0785, 0.4787, 0.3428], ["S", "2a", 0.0707, 0.4206, 0.9252], ["S", "2a", 0.4726, 0.7418, 0.7749], ["S", "2a", 0.4847, 0.7519, 0.2085]], "relaxed_in": "r²SCAN+rVV10", "starting_structure": "a calculated one from the Materials Project"}, "ground_state": {"method": "r²SCAN+rVV10", "program": "dft", "energy_above_hull_meV_per_atom": 0, "magnetic_order": "antiferromagnetic", "kind_of_order_is_decided_in_this_method": false}, "notes_on_the_results": {"notes": ["The direction of the lowest principal value lies 3° from the normal to a and b.", "The conductivity would be 18% higher without four-phonon scattering, and unchanged in the relaxation-time approximation.", "Our own correction for the longest sound waves, which phono3py's mesh samples poorly, gives 11% of the conductivity.", "The grains' walls are taken to scatter every phonon. The conductivity in grains includes 0.18 W/(m K) of tunnelling, which was calculated again with the walls' scattering added to the modes' widths. The values by axis within one grain include tunnelling.", "Tunnelling isn't calculated again for the mean values without four-phonon scattering and with one isotope of each element, but is held at 0.18 W/(m K).", "By the fitted force constants, the lowest optical mode at Γ is 72 cm⁻¹, with 76% of its kinetic energy on K and 14% on Gd; and the lowest mode of the waves that double the cell, at q = (0, 0, 1/2), is 25 cm⁻¹, moving the atoms mostly along a, with 49% of its kinetic energy on Gd, 32% on S and 18% on Ge. Under 40 cm⁻¹ the fit can be off by tens of cm⁻¹, and can hide a weak instability. A mode can be low because its atoms are heavy, so these shares needn't show which atom is held most loosely.", "At 600 K its phonons are strongly damped. Heat then also shifts their frequencies, which is left out, and can change the value by a third or more.", "A separate calculation of its harmonic spectrum, by frozen waves, found no imaginary mode at its own wavevectors.", "The remaining notes are on the crystal's structure and ground state.", "The magnetic order is undecided, since the lowest states are too close to rank with confidence.", "The gap depends on the order: in r²SCAN+rVV10 and on the same k-points, another state, with a net moment of 7.0 μB per formula unit, has a gap that is 0.08 eV narrower."]}, "run_times": {"this_property": ["Drawing of randomly displaced supercells: 2 s on 4 vCPUs (Intel Xeon).", "r²SCAN+rVV10 single point, 146 runs (spin-polarised): from 12 s (42 atoms, 6 k-points) to 64 s (70 atoms, 12 k-points) on 16 vCPUs (AMD EPYC), summing to 73 min.", "PBEsol single point (14 atoms, 24 k-points, spin-polarised): 18 s on 4 vCPUs (AMD EPYC).", "PBEsol single point (14 atoms, 120 k-points, spin-polarised): 19 s on 16 vCPUs (AMD EPYC).", "PBEsol relaxation (14 atoms, 24 k-points, spin-polarised, 7 steps): 14 s on 16 vCPUs (AMD EPYC).", "PBEsol single point with band energies, 2 runs (14 atoms, 120 k-points, spin-polarised): 26 s (bands at 37 k-points) and 40 s (bands at 114 k-points) on 16 vCPUs (AMD EPYC).", "PBEsol DFPT permittivity and Born charges with their ground state (14 atoms, 48 k-points, further k-points of its own for the field's response, spin-polarised): 1.8 min on 16 vCPUs (AMD EPYC).", "phono3py and FourPhonon, phonon Boltzmann transport with three-phonon scattering and randomly sampled four-phonon processes, after a fit of force constants to given forces (14 atoms, 567 three-phonon q-points): 9.0 min on 16 vCPUs (Intel Xeon).", "Together these used 23 vCPU-hours."]}}